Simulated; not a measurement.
{"formula": "C4HCl2NO2", "space_group": "P2_1/c", "property": "band gap", "method": {"name": "HSE06, without phonons or spin–orbit coupling, but for the values that name the coupling", "program": "dft", "known_error": ""}, "notes": ["HSE06's band edges were sought on its k-mesh, at points where the ground state's bands lie at or near their edges, and where its own levels pointed to a narrower gap. So a place that symmetry doesn't fix is usually taken from those bands, and is only rough.", "Coordinates of k are in the reciprocal axes of the conventional cell."], "structure": {"cell": {"a": 6.992, "b": 8.007, "c": 10.065, "beta": 98.92}, "sites": [["C", "4e", 0.1114, 0.2317, 0.3625], ["C", "4e", 0.2309, 0.1799, 0.978], ["C", "4e", 0.2629, 0.0347, 0.5041], ["C", "4e", 0.3208, 0.2036, 0.5613], ["H", "4e", 0.0784, 0.5276, 0.8209], ["O", "4e", 0.011, 0.2076, 0.7656], ["O", "4e", 0.3131, 0.6001, 0.0509], ["N", "4e", 0.1379, 0.0637, 0.3859], ["Cl", "4e", 0.243, 0.5294, 0.4881], ["Cl", "4e", 0.4746, 0.228, 0.7056]], "relaxed_in": "r²SCAN+rVV10", "starting_structure": "a measured one from the Crystallography Open Database"}, "values": {"band_gap_eV": 3.25, "gap_type": "indirect", "valence_top_at": "zone-boundary point k = (0.5, 0, 0)", "conduction_bottom_at": "near k = (0.5, 0.34, 0)", "least_direct_gap_eV": 3.28, "least_direct_gap_at": "zone-boundary point k = (0.5, 0, 0)", "band_gap_with_spin_orbit_eV": 3.25}, "ground_state": {"method": "r²SCAN+rVV10", "program": "dft", "energy_above_hull_meV_per_atom": 174, "band_gap_eV": 2.36, "magnetic_order": "none"}, "notes_on_the_results": {"notes": ["At their nearest, the two edges' k-points lie 0.27 Å⁻¹ apart.", "Spin–orbit coupling doesn't change the gap in r²SCAN on this structure, and so is taken not to change HSE06's.", "The remaining notes are on the crystal's structure and ground state.", "Its volume ends 7% smaller than in the measured structure from which it began. The calculation leaves out thermal and zero-point expansion."]}, "run_times": {"this_property": ["HSE06 single point with band energies (40 atoms, 24 k-points, bands at 5 k-points): 22 s on 32 vCPUs (AMD EPYC).", "r²SCAN single point, 2 runs (40 atoms): 7 s (24 k-points) and 13 s (72 k-points) on 16 vCPUs (AMD EPYC).", "r²SCAN single point with band energies, 2 runs (40 atoms, 24 k-points): 12 s (bands at 33 k-points) and 20 s (bands at 52 k-points) on 16 vCPUs (AMD EPYC).", "r²SCAN+SOC single point with band energies (40 atoms, 24 k-points, with a search for the band edges over many further k-points): 25 s on 16 vCPUs (AMD EPYC).", "Together these used 32 vCPU-minutes.", "Of these, the runs added for a study of the band edges with spin–orbit coupling (methods run: r²SCAN, r²SCAN+SOC) used 21 vCPU-minutes.", "A calculation may also rest on runs that weren't added for it."]}}